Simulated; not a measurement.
{"formula": "V5B2S", "space_group": "I4/mcm", "property": "electric field gradients and quadrupole couplings", "method": {"name": "r²SCAN", "program": "dft", "known_error": "In our tests on 74 crystals, 83 quadrupole couplings of various elements lay typically 10% from the measured ones, and within 25% four times in five, though small ones can be far off."}, "notes": ["The gradients are for atoms at rest. Vzz is the tensor's principal value of largest size. A coupling is the size of eQVzz/h, for the isotope's tabulated quadrupole moment Q (Stone, IAEA, INDC(NDS)-0833, 2021). A site's number counts its element's sites in the structure's order."], "caution": "Some of these results are doubtful; see the notes after them.", "values": {"sites": {"V1": {"Vzz_1e21_V_per_m2": 8.72, "asymmetry": 0.0, "isotope": "51V", "quadrupole_coupling_size_MHz": 11.0, "highest_NQR_line_MHz": 2.35}, "V2": {"Vzz_1e21_V_per_m2": 2.96, "asymmetry": 0.57, "isotope": "51V", "quadrupole_coupling_size_MHz": 3.72, "highest_NQR_line_MHz": 0.77}, "B": {"Vzz_1e21_V_per_m2": 0.38, "asymmetry": 0.4, "Vzz_axis": "at right angles to c (towards a neighbouring B)", "isotope": "11B", "quadrupole_coupling_size_MHz": 0.369, "highest_NQR_line_MHz": 0.189}, "S": {"Vzz_1e21_V_per_m2": 3.31, "asymmetry": 0.0, "isotope": "33S", "quadrupole_coupling_size_MHz": 5.56, "highest_NQR_line_MHz": 2.78}}}, "structure": {"cell": {"a": 5.682, "c": 10.5}, "sites": [["V", "4c", 0, 0, 0], ["V", "16l", 0.169, 0.669, 0.1409], ["B", "8h", 0.3843, 0.8843, 0], ["S", "4a", 0, 0, 0.25]], "relaxed_in": "r²SCAN", "starting_structure": "a guess, made by putting other elements into another crystal's structure, and relaxing or resizing it with learned potentials"}, "ground_state": {"method": "r²SCAN", "program": "dft", "energy_above_hull_meV_per_atom": 0, "magnetic_order": "none"}, "notes_on_the_results": {"notes": ["By Löwdin's projections, B's p orbital along the axis of Vzz holds 0.88 electrons, and the two across it 0.99 each on average. These counts move charge from anions to cations, so they compare only between sites with like neighbours, and to about 0.03 electron. In our tests an imbalance of under 0.2 electron followed the gradient poorly.", "At V1, V2 and S, a coarser mesh of k-points may change the gradient by up to a quarter, or by 0.04 × 10²¹ V/m² where it is small."]}, "run_times": {"this_property": ["r²SCAN single point with electric field gradients (16 atoms, 1,152 k-points): 10 s on 16 vCPUs (AMD EPYC).", "r²SCAN single point with electric field gradients (16 atoms, 600 k-points): 16 s on 4 vCPUs (AMD EPYC).", "r²SCAN single point (16 atoms, 600 k-points): 26 s on 4 vCPUs (AMD EPYC).", "Together these used 5.5 vCPU-minutes."]}}